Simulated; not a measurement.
{"formula": "Y4AlGe3", "space_group": "Pmm2", "property": "electric field gradients and quadrupole couplings", "method": {"name": "r²SCAN", "program": "dft", "known_error": "In our tests on 74 crystals, 83 quadrupole couplings of various elements lay typically 10% from the measured ones, and within 25% four times in five, though small ones can be far off."}, "notes": ["The gradients are for atoms at rest. Vzz is the tensor's principal value of largest size. A coupling is the size of eQVzz/h, for the isotope's tabulated quadrupole moment Q (Stone, IAEA, INDC(NDS)-0833, 2021). A site's number counts its element's sites in the structure's order."], "caution": "Some of these results are doubtful; see the notes after them.", "values": {"sites": {"Y1": {"Vzz_1e21_V_per_m2": -0.63, "asymmetry": 0.72}, "Y2": {"Vzz_1e21_V_per_m2": 1.06, "asymmetry": 0.44}, "Y3": {"Vzz_1e21_V_per_m2": 0.74, "asymmetry": 0.93}, "Y4": {"Vzz_1e21_V_per_m2": -4.43, "asymmetry": 0.28}, "Al": {"Vzz_1e21_V_per_m2": 1.68, "asymmetry": 0.89, "Vzz_axis": "along a", "isotope": "27Al", "quadrupole_coupling_size_MHz": 5.97, "highest_NQR_line_MHz": 1.61}, "Ge1": {"Vzz_1e21_V_per_m2": -9.3, "asymmetry": 0.18, "isotope": "73Ge", "quadrupole_coupling_size_MHz": 44.1, "highest_NQR_line_MHz": 7.33}, "Ge2": {"Vzz_1e21_V_per_m2": -3.49, "asymmetry": 0.39, "isotope": "73Ge", "quadrupole_coupling_size_MHz": 16.5, "highest_NQR_line_MHz": 2.72}, "Ge3": {"Vzz_1e21_V_per_m2": -10.0, "asymmetry": 0.18, "isotope": "73Ge", "quadrupole_coupling_size_MHz": 47.5, "highest_NQR_line_MHz": 7.89}}}, "structure": {"cell": {"a": 3.975, "b": 4.33, "c": 10.819}, "sites": [["Y", "1a", 0, 0, 0], ["Y", "1b", 0, 0.5, 0.4962], ["Y", "1c", 0.5, 0, 0.2755], ["Y", "1d", 0.5, 0.5, 0.7794], ["Al", "1a", 0, 0, 0.7111], ["Ge", "1b", 0, 0.5, 0.2228], ["Ge", "1c", 0.5, 0, 0.5564], ["Ge", "1d", 0.5, 0.5, 0.0564]], "relaxed_in": "r²SCAN", "starting_structure": "a guess, made by putting other elements into a structure that a learned potential had relaxed, and scaling its cell"}, "ground_state": {"method": "r²SCAN", "program": "dft", "energy_above_hull_meV_per_atom": 33, "magnetic_order": "none"}, "notes_on_the_results": {"notes": ["By Löwdin's projections, Al's p orbital along the axis of Vzz holds 0.68 electrons, and the two across it 0.87 each on average. These counts move charge from anions to cations, so they compare only between sites with like neighbours, and to about 0.03 electron. In our tests an imbalance of under 0.2 electron followed the gradient poorly.", "At Y1, Y2, Y3, Y4, Ge1, Ge2 and Ge3, a coarser mesh of k-points may change the gradient by up to a quarter, or by 0.04 × 10²¹ V/m² where it is small.", "Where the asymmetry is near 1, Vzz's sign and axis say little."]}, "run_times": {"this_property": ["r²SCAN single point with electric field gradients, 2 runs (8 atoms): 22 s (1,040 k-points) and 40 s (2,100 k-points) on 16 vCPUs (Intel Xeon).", "r²SCAN single point (8 atoms, 486 k-points): 64 s on 4 vCPUs (AMD EPYC).", "Together these used 21 vCPU-minutes."]}}